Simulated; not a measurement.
{"formula": "Sc2Mn4Al3C3", "space_group": "C2/c", "property": "magnetic moments under pressure", "method": {"name": "r²SCAN, from cells of slightly less and more volume with the shape and atoms relaxed, at 0 K", "program": "dft", "known_error": "In our tests of r²SCAN on three strongly magnetic metals, the net moment's fall with pressure was within 12% of the measured one in two of them, but three times too small in YFe₂, and in 29 crystals whose d ln m/d ln V was 1 or more, another meta-GGA found no magnetic order in half, and typically differed by a factor of two in the rest."}, "notes": ["r²SCAN can give V, Cr or Mn moments that are too large, or that the real metal lacks, and may then make it far too soft. In one test, on ten metals in which a third or more of the atoms were of those elements and had at least 1 μB, three bulk moduli were 24 to 43% below the measured ones, and the rest within 18%.", "The remaining notes are on the crystal's structure and ground state.", "r²SCAN can give a metal moments that are too large, or that the real one lacks, and can choose the wrong order."], "caution": "The crystal's structure or ground state is in some doubt; see the notes after the results.", "values": {"log_moment_slope_with_log_volume": 2.51, "hydrostatic_bulk_modulus_GPa": 112}, "structure": {"cell": {"a": 9.027, "b": 5.217, "c": 13.11, "beta": 103.46}, "sites": [["Sc", "8f", 0.0428, 0.0813, 0.8871], ["Mn", "8f", 0.1083, 0.4072, 0.075], ["Mn", "8f", 0.2298, 0.4209, 0.425], ["Al", "4e", 0, 0.4266, 0.25], ["Al", "8f", 0.2443, 0.1591, 0.2504], ["C", "4c", 0.25, 0.25, 0], ["C", "8f", 0.0882, 0.2648, 0.4998]], "relaxed_in": "r²SCAN", "starting_structure": "a calculated one from the Open Quantum Materials Database"}, "ground_state": {"method": "r²SCAN", "program": "dft", "energy_above_hull_meV_per_atom": 11, "magnetic_order": "ferrimagnetic", "kind_of_order_is_decided_in_this_method": false}, "notes_on_the_results": {"notes": ["With 2% less and more volume (steps of 0.02 in ln V), and the shape and atoms relaxed, in the same magnetic order, the pressure changes by +2.32 and −2.15 GPa, which is a bulk modulus of 112 GPa. Each 1% of volume changes a by 0.35%, b by 0.32% and c by 0.33%, and the angles too.", "The integral of the spin density's size, which is 0.83 μB per atom, changes by −5.22% when squeezed and by +4.80% when stretched, so d ln m/d ln V is 2.51. The net moment changes by −0.217 and +0.176 μB per formula unit.", "The remaining notes are on the crystal's structure and ground state.", "The magnetic order is undecided, since the runs disagree on how the lowest states rank.", "In its magnetic order, a distortion shifts atoms by up to 0.05 Å, which is averaged out in the structure that is given."]}, "run_times": {"this_property": ["r²SCAN relaxation in a fixed cell, 7 runs (24 atoms, 297 k-points, spin-polarised): from 2.6 min (2 steps) to 16 min (5 steps) on 16 vCPUs (Intel Xeon), summing to 48 min."]}}